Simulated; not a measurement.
{"formula": "Ag2MgSiTe4", "space_group": "I-42m", "property": "point defect", "of": {"defect": "Li on Mg's site"}, "method": {"name": "HSE06 supercell at one k-point, with the atoms held where r²SCAN+rVV10 left them after a search in PBEsol, and corrected for its size", "program": "VASP 6.6.1, with our DFT code for the band gap and the permittivities, and pydefect 0.10.1 for the correction"}, "notes": ["Charges from +1 to −1 were calculated, in a supercell of 48 atoms whose images lie 11.7 Å apart. There, at one mean-value k-point, away from Γ, VASP relaxed eight defect structures with PBEsol, and then, with r²SCAN+rVV10, the best at each charge that the defect held. A relaxation stops, often at its first step in the second functional, once it is predicted to gain under 4 meV more in the first or 8 meV in the second, and that gain is counted. One that runs out of steps may have up to 50 meV left. The size correction (after Kumagai and Oba) uses a static permittivity of 9.8 to 9.9 by axis.", "Only the nearest neighbours are listed, so longer bonds may be left out.", "The remaining notes are on the crystal's structure and ground state.", "r²SCAN+rVV10 puts Cu's and Ag's filled d levels too high, so such a compound's gap is typically 0.6 to 1.1 eV too narrow, and can close.", "With spin–orbit coupling a gap in r²SCAN+rVV10 is usually too narrow, so it needn't be nearer the real one than the gap without."], "caution": "Some of these results are doubtful; see the notes after them.", "values": {"host_band_gap_eV": 1.42, "stable_charges": [0, -1], "transition_levels": [{"charges": "0/-1", "above_valence_band_eV": null, "below_conduction_band_eV": null}]}, "structure": {"cell": {"a": 6.27, "c": 12.535}, "sites": [["Ag", "4d", 0, 0.5, 0.25], ["Mg", "2a", 0, 0, 0], ["Si", "2b", 0, 0, 0.5], ["Te", "8i", 0.2297, 0.2297, 0.3799]], "relaxed_in": "r²SCAN+rVV10", "starting_structure": "a calculated one, made by putting other elements into a structure from the Materials Project or the Crystallography Open Database and relaxing it with the learned potential PET-OMat"}, "ground_state": {"method": "r²SCAN+rVV10", "program": "our DFT code", "energy_above_hull_meV_per_atom": 30, "magnetic_order": "none"}, "notes_on_the_results": {"notes": ["VASP then ran HSE06 on two of the defect's structures and on the perfect cell, with the atoms held. Those are the states that were stable in r²SCAN or might become so, and the hybrid hasn't tested any other charge. The valence-band top is the perfect cell's highest level, moved by r²SCAN's step from its k-point to the true top, and the gap of 1.4 eV is HSE06's by our DFT code. These values leave out spin–orbit coupling, which narrows the ground state's gap by 0.18 eV.", "A carrier is widely spread in the hybrid. In so small a cell its exchange with itself and the size correction then make its level too deep, so that isn't settled. In our tests such acceptors came out 0.15 to 0.35 eV deeper than measured.", "As the Fermi level rises through the gap, the defect's charge goes from 0 to −1. (0/−1) isn't settled, and came out 0.18 eV above the valence-band top and 1.25 eV below the conduction-band bottom. No positive state was found to be stable in the gap.", "Counting from the valence-band top, the study from r²SCAN+rVV10's energies, in the same gap, has (0/−1) shallow, about 0.073 eV from the valence-band top by a hydrogen-like model.", "At a charge of −1, it has 4 Te at 2.79 Å, where Mg had 4 Te at 2.83 Å. At a charge of 0, with one unpaired electron and 49% of the atoms' spin on eight Te, it has 4 Te at 2.79 Å, where Mg had 4 Te at 2.83 Å.", "At a charge of 0 a carrier has a wide orbital, which in so small a cell gains up to 0.09 eV too much by exchange with itself, so it may be bound that much less."], "on_the_method": {"known_error": "Only two deep acceptors' levels were checked, which were 0.06 and 0.13 eV deeper than measured."}}, "run_times": {"this_property": ["Our DFT code, r²SCAN single point, 2 runs (8 atoms): 10 s (36 k-points) and 12 s (147 k-points) on 4 vCPUs (AMD EPYC).", "Our DFT code, r²SCAN single point with band energies, 2 runs (8 atoms, 36 k-points): 12 s (bands at 17 k-points) and 16 s (bands at 39 k-points) on 4 vCPUs (AMD EPYC).", "Our DFT code, HSE06 single point with band energies (8 atoms, 75 k-points, bands at 3 k-points): 78 s on 16 vCPUs (AMD EPYC).", "Our DFT code, r²SCAN single point with band energies (8 atoms, 75 k-points, bands at 4 k-points): 12 s on 4 vCPUs (Intel Xeon Platinum 8488C).", "Our DFT code, r²SCAN DFPT Γ-point phonons, permittivity and Born charges with their ground state (8 atoms, 5×5×5 k-mesh, 7×7×7 k-mesh for the density and further k-points of its own for the field's response): 4.6 min on 4 vCPUs (Intel Xeon 6975P-C).", "pydefect, finite-size charge corrections, 8 runs: 2 to 3 s each on 4 vCPUs (AMD EPYC), summing to 21 s.", "Its runs, timed or not, include those on the perfect crystal, and the semilocal search for the defect's structures."]}}